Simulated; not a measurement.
{"formula": "Sc3Zr13", "space_group": "Amm2", "property": "orbital make-up of the electronic states", "method": {"name": "r²SCAN, with Löwdin's projections of the states", "program": "our DFT code", "known_error": "In our tests on 61 crystals, our DFT code and VASP agreed within 0.05 eV on a centre and 1 point on a share nine times in ten, but another choice of orbitals often changes a share by 10 to 60% of itself, and typically moves a centre by 0.1 eV, or by 0.3 for an early metal's d and 0.7 for a metal's p."}, "notes": ["Our DFT code projects the states on free atoms' orbitals, made orthogonal by Löwdin's method, and our own script averages over energy, so counts and shares are approximate.", "A shell's centre is the mean energy of the middle 80% of its filled states, over all its element's atoms, and its marks are the means around their 10% and 90% points. Its count includes its share of the bonds, so a formally empty shell has one too.", "Energies are from the Fermi level, and states are counted down to −17 eV. A shell may have gaps between its marks, so its centre is a mean and needn't be a level. Weight in a distant band can pull a mark far out, and the centre too.", "Densities of states are of both spins, and are converged to about 5%, except beside narrow peaks and in dips. Those at the Fermi level are averaged over about 0.1 eV, so beside a steep edge they take in its tail.", "The rest of the states lies in shells that aren't named, such as most elements' outer s, or in no orbital, as between the atoms. Most metals' empty p shells aren't projected on, so their neighbours' counts and shares take in part of that weight.", "The d shell of Sc is wide enough to take in part of the neighbours' states, so its weight in the filled states and at the Fermi level can be too high."], "structure": {"cell": {"a": 6.509, "b": 10.275, "c": 11.289}, "sites": [["Sc", "2a", 0, 0, 0], ["Sc", "4c", 0.2496, 0, 0.2488], ["Zr", "2a", 0, 0, 0.5011], ["Zr", "2b", 0.5, 0, 0.5015], ["Zr", "2b", 0.5, 0, 0.9974], ["Zr", "4c", 0.2502, 0, 0.7509], ["Zr", "4d", 0, 0.2503, 0.334], ["Zr", "4e", 0.5, 0.2492, 0.3348], ["Zr", "8f", 0.2516, 0.2492, 0.5834]], "relaxed_in": "r²SCAN", "starting_structure": "a calculated one from the Alexandria database"}, "values": {"filled_shells": {"Sc 3d": {"electrons_per_atom": 1.8, "centre_eV": -1.06, "lower_mark_eV": -2.4, "upper_mark_eV": -0.2}, "Zr 4d": {"electrons_per_atom": 3.1, "centre_eV": -1.37, "lower_mark_eV": -2.6, "upper_mark_eV": -0.4}}, "states_at_the_fermi_level_per_eV_per_atom": 0.72, "mean_states_per_eV_per_atom_in_ranges_from_the_fermi_level": {"−1.5 to 0 eV": 1.21, "−0.3 to 0 eV": 0.9, "0 to 0.3 eV": 0.76, "0 to 1.5 eV": 1.44}, "shares_at_the_fermi_level_percent": {"Zr 4d": 74, "Sc 3d": 14, "the rest": 12}, "states_at_the_fermi_level_per_eV_per_atom_of_its_element": {"Sc 3d": 0.55, "Zr 4d": 0.66}}, "ground_state": {"method": "r²SCAN", "program": "our DFT code", "energy_above_hull_meV_per_atom": 21, "magnetic_order": "none"}, "notes_on_the_results": {"notes": ["Within 1.5 eV of the Fermi level the density of states, per eV and atom and averaged over about 0.1 eV, is highest (1.85) at +1.30 eV. Within 1.5 eV of the Fermi level it is lowest (0.71) at +0.10 eV."]}, "run_times": {"this_property": ["Our DFT code, r²SCAN single point with density of states (16 atoms, 150 k-points, 810-point k-mesh for the density of states): 1.9 min on 16 vCPUs (AMD EPYC)."]}}